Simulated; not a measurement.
{"material": "β-Al₀.₂₅Ga₁.₇₅O₃/β-Al₁.₅In₀.₅O₃ on β-Ga₂O₃(010)", "family": "junctions of β-Ga₂O₃'s alloys", "design": {"substrate": "beta-Ga2O3", "face": "010", "first": "beta-Al0.25Ga1.75O3", "second": "beta-Al1.5In0.5O3"}, "junction": "β-Al₀.₂₅Ga₁.₇₅O₃/β-Al₁.₅In₀.₅O₃ on β-Ga₂O₃(010)", "structure": "β-gallia", "substrate": "β-Ga₂O₃", "face": "(010)", "method": {"program": "dft", "version": "0.2.0 for most permittivities and relaxations of superlattices", "settings": "PAW at 520 eV. Each layer is relaxed in r²SCAN as a strained bulk crystal. Its band edges are those of a dielectric-dependent hybrid, which is PBE0 with its share of exact exchange set once to the inverse of the layer's electronic permittivity in r²SCAN. r²SCAN adds the shifts from a finer k-mesh and from spin–orbit coupling. The potentials at the atoms of an r²SCAN superlattice line up the two layers, whose middles are held while the interfaces relax, and the barriers are the mean of its two interfaces'."}, "check_against_measurements": {"summary": "The barrier for electrons was compared with 10 measured junctions of β-(Al,Ga)₂O₃ on β-Ga₂O₃ (Bhuiyan et al., 2020, 2021 and 2023; Wakabayashi et al., 2018), each a valence offset from photoemission plus measured gaps, with up to 52% Al, which was rounded to eighths. Its mean error was 0.07 eV in a value and 0.12 eV in a change between two junctions, but nine of the ten come from one laboratory and are uncertain by 0.15 to 0.2 eV, and four are on (100), which isn't offered here since its calculated value depends by up to 0.2 eV on where the alloy's cell is cut. The barrier for holes, on which the type of alignment rests, failed its check, and the face's effect, alloys with In or more Al, other substrates and the gaps are unchecked.", "properties": {"barrier for electrons": {"bar": "met", "least_change_taken_as_resolved": "0.2 eV"}}, "failed": {"barrier for holes": "an error in a change of 0.133 eV, against a bar of 0.06 and 0.125 for predicting no change"}}, "warnings": "An alloy is one small ordered cell, the interfaces are undoped, and the atoms don't vibrate. Whether a layer could be grown, or would relax its strain, separate or take another structure, is untested.", "definitions": "The barrier for electrons is the second layer's conduction edge less the first's, and that for holes is the first's valence edge less the second's. Of the four methods, the last is the result, and the only one that the check against measurements speaks of. The substrate only sets the lattice in the plane. Strain is positive under tension, against a lattice that in an alloy is interpolated linearly between calculated ones.", "barriers_from_the_first_layer_into_the_second_eV": {"r²SCAN": {"electrons": 0.56, "holes": -0.046}, "HSE06": {"electrons": 0.446, "holes": -0.014}, "dielectric-dependent hybrid": {"electrons": 0.579, "holes": 0.259}, "that hybrid with spin–orbit coupling": {"electrons": 0.58, "holes": 0.259}}, "calculated_alignment": "straddling (type I)", "layers": [{"material": "β-Al₀.₂₅Ga₁.₇₅O₃", "is_an_ordered_model_of_an_alloy": true, "strains_along_the_cell_vectors_in_the_plane_percent": [0.41, 0.46], "principal_strains_in_the_plane_percent": [0.41, 0.48], "strain_along_the_growth_percent": -0.43, "mean_bonds_A": {"Al–O": 1.945, "Ga–O": 1.997, "Ga–O in tetrahedra": 1.846}, "electronic_permittivity_r2scan": 3.67, "share_of_exact_exchange": 0.272, "orbitals_of_the_edges_r2scan": {"valence": {"O 2p": 0.985, "Ga 4p": 0.006, "Ga 3d": 0.006}, "conduction": {"O 2s": 0.312, "O 2p": 0.026, "Al 3s": 0.039, "Ga 4s": 0.607, "Ga 4p": 0.015}}, "gap_eV": {"r²SCAN": 3.154, "HSE06": 4.292, "dielectric-dependent hybrid": 5.239, "that hybrid with spin–orbit coupling": 5.24}, "structure_before_relaxing_A": {"symbols": ["O", "O", "O", "O", "O", "O", "O", "O", "O", "O", "O", "O", "Al", "Ga", "Ga", "Ga", "Ga", "Ga", "Ga", "Ga"], "cell": [[5.809, 0.0, 0.0], [-2.925066, 11.899769, 0.0], [0.0, 0.0, 3.014985]], "positions": [[0.156354, 1.963462, 0.0], [2.764431, 2.05866, 0.0], [0.04208, 5.902285, 0.0], [2.841854, 5.997484, 0.0], [0.119503, 9.841109, 0.0], [2.72758, 9.936307, 0.0], [4.304387, 0.047599, 1.507493], [1.582036, 3.891225, 1.507493], [4.190113, 3.986423, 1.507493], [-1.306179, 7.913346, 1.507493], [1.301898, 8.008545, 1.507493], [-1.420453, 11.85217, 1.507493], [2.990452, 4.045922, 0.0], [-0.106518, 7.853848, 0.0], [1.356015, 1.903963, 1.507493], [1.527919, 9.995806, 1.507493], [4.354899, 1.070979, 0.0], [-1.470965, 10.82879, 0.0], [-0.008432, 4.878905, 1.507493], [2.892366, 7.020864, 1.507493]]}, "structure_after_relaxing_A": {"symbols": ["O", "O", "O", "O", "O", "O", "O", "O", "O", "O", "O", "O", "Al", "Ga", "Ga", "Ga", "Ga", "Ga", "Ga", "Ga"], "cell": [[5.809, 0.0, 0.0], [-2.925066, 11.899769, 0.0], [0.0, 0.0, 3.009877]], "positions": [[0.160487, 1.993425, 0.0], [2.79136, 2.129432, 0.0], [0.03143, 5.880489, 0.0], [2.842587, 5.92308, 0.0], [0.115785, 9.829417, 0.0], [2.735962, 9.956781, 0.0], [4.311138, 0.058715, 1.504938], [1.615019, 3.909708, 1.504938], [4.132336, 4.01775, 1.504938], [-1.324289, 7.877501, 1.504938], [1.308981, 7.993755, 1.504938], [-1.411767, 11.883042, 1.504938], [2.973799, 4.062206, 0.0], [-0.103024, 7.811971, 0.0], [1.385064, 1.917858, 1.504938], [1.520453, 10.008525, 1.504938], [4.359147, 1.108296, 0.0], [-1.46156, 10.830242, 0.0], [-0.025392, 4.829126, 1.504938], [2.881826, 6.976373, 1.504938]]}}, {"material": "β-Al₁.₅In₀.₅O₃", "is_an_ordered_model_of_an_alloy": true, "strains_along_the_cell_vectors_in_the_plane_percent": [0.64, -0.24], "principal_strains_in_the_plane_percent": [-0.8, 0.88], "strain_along_the_growth_percent": 0.58, "mean_bonds_A": {"In–O": 2.139, "Al–O": 1.971, "Al–O in tetrahedra": 1.776}, "electronic_permittivity_r2scan": 3.22, "share_of_exact_exchange": 0.311, "orbitals_of_the_edges_r2scan": {"valence": {"O 2p": 0.969, "Al 3p": 0.02}, "conduction": {"O 2s": 0.283, "O 2p": 0.092, "In 5s": 0.316, "In 5p": 0.021, "Al 3s": 0.28, "Al 3p": 0.008}}, "gap_eV": {"r²SCAN": 3.667, "HSE06": 4.723, "dielectric-dependent hybrid": 6.077, "that hybrid with spin–orbit coupling": 6.079}, "structure_before_relaxing_A": {"symbols": ["O", "O", "O", "O", "O", "O", "O", "O", "O", "O", "O", "O", "In", "In", "Al", "Al", "Al", "Al", "Al", "Al"], "cell": [[5.809, 0.0, 0.0], [-2.925066, 11.899769, 0.0], [0.0, 0.0, 3.034343]], "positions": [[0.156354, 1.963462, 0.0], [2.764431, 2.05866, 0.0], [0.04208, 5.902285, 0.0], [2.841854, 5.997484, 0.0], [0.119503, 9.841109, 0.0], [2.72758, 9.936307, 0.0], [4.304387, 0.047599, 1.517172], [1.582036, 3.891225, 1.517172], [4.190113, 3.986423, 1.517172], [-1.306179, 7.913346, 1.517172], [1.301898, 8.008545, 1.517172], [-1.420453, 11.85217, 1.517172], [2.990452, 4.045922, 0.0], [-0.106518, 7.853848, 0.0], [1.356015, 1.903963, 1.517172], [1.527919, 9.995806, 1.517172], [4.354899, 1.070979, 0.0], [-1.470965, 10.82879, 0.0], [-0.008432, 4.878905, 1.517172], [2.892366, 7.020864, 1.517172]]}, "structure_after_relaxing_A": {"symbols": ["O", "O", "O", "O", "O", "O", "O", "O", "O", "O", "O", "O", "In", "In", "Al", "Al", "Al", "Al", "Al", "Al"], "cell": [[5.809, 0.0, 0.0], [-2.925066, 11.899769, 0.0], [0.0, 0.0, 3.052527]], "positions": [[0.15338, 1.749455, 0.0], [2.728299, 1.857822, 0.0], [0.085904, 5.69569, 0.0], [2.79803, 6.204079, 0.0], [0.155635, 10.041948, 0.0], [2.730554, 10.150314, 0.0], [4.316944, 0.107835, 1.526264], [1.409403, 3.697843, 1.526264], [4.307347, 3.949836, 1.526264], [-1.423413, 7.949934, 1.526264], [1.474531, 8.201926, 1.526264], [-1.433009, 11.791934, 1.526264], [2.915668, 4.030594, 0.0], [-0.031733, 7.869175, 0.0], [1.305074, 1.728429, 1.526264], [1.57886, 10.17134, 1.526264], [4.338338, 1.009316, 0.0], [-1.454404, 10.890453, 0.0], [0.005141, 4.781101, 1.526264], [2.878793, 7.118669, 1.526264]]}}], "superlattice": {"thicknesses_A": {"β-Al₀.₂₅Ga₁.₇₅O₃": 10.5, "β-Al₁.₅In₀.₅O₃": 10.7}, "atoms_held": [2, 5, 9, 12, 16, 19, 22, 25, 29, 32, 36, 39, 44, 47, 50, 53, 58, 61, 64, 67, 71, 74, 78, 81, 85, 88, 93, 96, 100, 103, 107, 110, 113, 116, 121, 124, 127, 130, 135, 138], "structure_before_relaxing_A": {"symbols": ["O", "O", "O", "O", "O", "O", "O", "O", "O", "O", "O", "O", "O", "O", "O", "O", "O", "O", "O", "O", "O", "O", "O", "O", "O", "O", "O", "O", "O", "O", "O", "O", "O", "O", "O", "O", "O", "O", "O", "O", "O", "O", "Al", "Al", "Al", "Al", "Ga", "Ga", "Ga", "Ga", "Ga", "Ga", "Ga", "Ga", "Ga", "Ga", "Ga", "Ga", "Ga", "Ga", "Ga", "Ga", "Ga", "Ga", "Ga", "Ga", "Ga", "Ga", "Ga", "Ga", "O", "O", "O", "O", "O", "O", "O", "O", "O", "O", "O", "O", "O", "O", "O", "O", "O", "O", "O", "O", "O", "O", "O", "O", "O", "O", "O", "O", "O", "O", "O", "O", "O", "O", "O", "O", "O", "O", "O", "O", "O", "O", "In", "In", "In", "In", "In", "In", "In", "Al", "Al", "Al", "Al", "Al", "Al", "Al", "Al", "Al", "Al", "Al", "Al", "Al", "Al", "Al", "Al", "Al", "Al", "Al", "Al", "Al"], "cell": [[5.809, 0.0, 0.0], [-2.925066, 11.899769, 0.0], [0.0, 0.0, 21.218414]], "positions": [[0.160487, 1.993425, 0.0], [0.160487, 1.993425, 3.009877], [0.160487, 1.993425, 6.019754], [0.160487, 1.993425, 9.029631], [2.79136, 2.129432, 3.009877], [2.79136, 2.129432, 6.019754], [2.79136, 2.129432, 9.029631], [0.03143, 5.880489, 0.0], [0.03143, 5.880489, 3.009877], [0.03143, 5.880489, 6.019754], [0.03143, 5.880489, 9.029631], [2.842587, 5.92308, 3.009877], [2.842587, 5.92308, 6.019754], [2.842587, 5.92308, 9.029631], [0.115785, 9.829417, 0.0], [0.115785, 9.829417, 3.009877], [0.115785, 9.829417, 6.019754], [0.115785, 9.829417, 9.029631], [2.735962, 9.956781, 3.009877], [2.735962, 9.956781, 6.019754], [2.735962, 9.956781, 9.029631], [4.311138, 0.058715, 1.504938], [4.311138, 0.058715, 4.514815], [4.311138, 0.058715, 7.524692], [1.615019, 3.909708, 1.504938], [1.615019, 3.909708, 4.514815], [1.615019, 3.909708, 7.524692], [1.615019, 3.909708, 10.534569], [4.132336, 4.01775, 1.504938], [4.132336, 4.01775, 4.514815], [4.132336, 4.01775, 7.524692], [-1.324289, 7.877501, 1.504938], [-1.324289, 7.877501, 4.514815], [-1.324289, 7.877501, 7.524692], [-1.324289, 7.877501, 10.534569], [1.308981, 7.993755, 1.504938], [1.308981, 7.993755, 4.514815], [1.308981, 7.993755, 7.524692], [-1.411767, 11.883042, 1.504938], [-1.411767, 11.883042, 4.514815], [-1.411767, 11.883042, 7.524692], [-1.411767, 11.883042, 10.534569], [2.973799, 4.062206, 0.0], [2.973799, 4.062206, 3.009877], [2.973799, 4.062206, 6.019754], [2.973799, 4.062206, 9.029631], [-0.103024, 7.811971, 3.009877], [-0.103024, 7.811971, 6.019754], [-0.103024, 7.811971, 9.029631], [1.385064, 1.917858, 1.504938], [1.385064, 1.917858, 4.514815], [1.385064, 1.917858, 7.524692], [1.520453, 10.008525, 1.504938], [1.520453, 10.008525, 4.514815], [1.520453, 10.008525, 7.524692], [1.520453, 10.008525, 10.534569], [4.359147, 1.108296, 0.0], [4.359147, 1.108296, 3.009877], [4.359147, 1.108296, 6.019754], [4.359147, 1.108296, 9.029631], [-1.46156, 10.830242, 3.009877], [-1.46156, 10.830242, 6.019754], [-1.46156, 10.830242, 9.029631], [-0.025392, 4.829126, 1.504938], [-0.025392, 4.829126, 4.514815], [-0.025392, 4.829126, 7.524692], [2.881826, 6.976373, 1.504938], [2.881826, 6.976373, 4.514815], [2.881826, 6.976373, 7.524692], [2.881826, 6.976373, 10.534569], [0.15338, 1.749455, 12.060833], [0.15338, 1.749455, 15.11336], [0.15338, 1.749455, 18.165887], [2.728299, 1.857822, 12.060833], [2.728299, 1.857822, 15.11336], [2.728299, 1.857822, 18.165887], [2.728299, 1.857822, -0.0], [0.085904, 5.69569, 12.060833], [0.085904, 5.69569, 15.11336], [0.085904, 5.69569, 18.165887], [2.79803, 6.204079, 12.060833], [2.79803, 6.204079, 15.11336], [2.79803, 6.204079, 18.165887], [2.79803, 6.204079, -0.0], [0.155635, 10.041948, 12.060833], [0.155635, 10.041948, 15.11336], [0.155635, 10.041948, 18.165887], [2.730554, 10.150314, 12.060833], [2.730554, 10.150314, 15.11336], [2.730554, 10.150314, 18.165887], [2.730554, 10.150314, -0.0], [4.316944, 0.107835, 10.53457], [4.316944, 0.107835, 13.587097], [4.316944, 0.107835, 16.639624], [4.316944, 0.107835, 19.692151], [1.409403, 3.697843, 13.587097], [1.409403, 3.697843, 16.639624], [1.409403, 3.697843, 19.692151], [4.307347, 3.949836, 10.53457], [4.307347, 3.949836, 13.587097], [4.307347, 3.949836, 16.639624], [4.307347, 3.949836, 19.692151], [-1.423413, 7.949934, 13.587097], [-1.423413, 7.949934, 16.639624], [-1.423413, 7.949934, 19.692151], [1.474531, 8.201926, 10.53457], [1.474531, 8.201926, 13.587097], [1.474531, 8.201926, 16.639624], [1.474531, 8.201926, 19.692151], [-1.433009, 11.791934, 13.587097], [-1.433009, 11.791934, 16.639624], [-1.433009, 11.791934, 19.692151], [2.915668, 4.030594, 12.060833], [2.915668, 4.030594, 15.11336], [2.915668, 4.030594, 18.165887], [-0.031733, 7.869175, 12.060833], [-0.031733, 7.869175, 15.11336], [-0.031733, 7.869175, 18.165887], [-0.031733, 7.869175, -0.0], [1.305074, 1.728429, 10.53457], [1.305074, 1.728429, 13.587097], [1.305074, 1.728429, 16.639624], [1.305074, 1.728429, 19.692151], [1.57886, 10.17134, 13.587097], [1.57886, 10.17134, 16.639624], [1.57886, 10.17134, 19.692151], [4.338338, 1.009316, 12.060833], [4.338338, 1.009316, 15.11336], [4.338338, 1.009316, 18.165887], [-1.454404, 10.890453, 12.060833], [-1.454404, 10.890453, 15.11336], [-1.454404, 10.890453, 18.165887], [-1.454404, 10.890453, -0.0], [0.005141, 4.781101, 10.53457], [0.005141, 4.781101, 13.587097], [0.005141, 4.781101, 16.639624], [0.005141, 4.781101, 19.692151], [2.878793, 7.118669, 13.587097], [2.878793, 7.118669, 16.639624], [2.878793, 7.118669, 19.692151]]}, "structure_after_relaxing_A": {"symbols": ["O", "O", "O", "O", "O", "O", "O", "O", "O", "O", "O", "O", "O", "O", "O", "O", "O", "O", "O", "O", "O", "O", "O", "O", "O", "O", "O", "O", "O", "O", "O", "O", "O", "O", "O", "O", "O", "O", "O", "O", "O", "O", "Al", "Al", "Al", "Al", "Ga", "Ga", "Ga", "Ga", "Ga", "Ga", "Ga", "Ga", "Ga", "Ga", "Ga", "Ga", "Ga", "Ga", "Ga", "Ga", "Ga", "Ga", "Ga", "Ga", "Ga", "Ga", "Ga", "Ga", "O", "O", "O", "O", "O", "O", "O", "O", "O", "O", "O", "O", "O", "O", "O", "O", "O", "O", "O", "O", "O", "O", "O", "O", "O", "O", "O", "O", "O", "O", "O", "O", "O", "O", "O", "O", "O", "O", "O", "O", "O", "O", "In", "In", "In", "In", "In", "In", "In", "Al", "Al", "Al", "Al", "Al", "Al", "Al", "Al", "Al", "Al", "Al", "Al", "Al", "Al", "Al", "Al", "Al", "Al", "Al", "Al", "Al"], "cell": [[5.809, 0.0, 0.0], [-2.925066, 11.899769, 0.0], [0.0, 0.0, 21.218414]], "positions": [[0.198167, 1.885634, -0.08865], [0.173553, 1.980776, 2.983382], [0.160487, 1.993425, 6.019754], [0.210766, 1.886026, 9.099357], [2.786777, 2.115143, 3.004305], [2.79136, 2.129432, 6.019754], [2.772049, 2.090703, 9.070226], [0.052133, 5.744751, -0.069287], [0.029004, 5.869673, 2.987869], [0.03143, 5.880489, 6.019754], [0.05738, 5.876918, 9.087843], [2.812202, 5.893433, 3.021126], [2.842587, 5.92308, 6.019754], [2.817349, 5.899088, 9.034443], [0.133376, 10.00728, -0.083506], [0.126833, 9.842773, 3.003027], [0.115785, 9.829417, 6.019754], [0.128555, 9.865048, 9.020957], [2.734913, 10.011628, 3.003353], [2.735962, 9.956781, 6.019754], [2.733926, 10.018694, 9.047491], [4.312585, 0.094427, 1.484276], [4.311138, 0.058715, 4.514815], [4.315119, 0.080446, 7.536551], [1.609083, 3.877214, 1.491954], [1.615019, 3.909708, 4.514815], [1.60841, 3.897876, 7.521299], [1.493862, 3.802777, 10.423443], [4.103777, 4.014264, 1.524166], [4.132336, 4.01775, 4.514815], [4.140093, 4.015951, 7.494533], [-1.407442, 7.89614, 1.646183], [-1.324289, 7.877501, 4.514815], [-1.324945, 7.859157, 7.504451], [-1.364862, 7.941761, 10.385675], [1.369168, 8.044484, 1.581115], [1.308981, 7.993755, 4.514815], [1.31625, 7.997153, 7.516997], [-1.408511, 11.835424, 1.432358], [-1.411767, 11.883042, 4.514815], [-1.401658, 11.873664, 7.527119], [-1.416588, 11.860046, 10.606984], [2.939471, 4.022498, 0.043584], [2.960736, 4.037858, 3.029189], [2.973799, 4.062206, 6.019754], [2.960895, 4.016395, 8.961086], [-0.093359, 7.827661, 3.049717], [-0.103024, 7.811971, 6.019754], [-0.077974, 7.8452, 8.970228], [1.380817, 1.863855, 1.457936], [1.385064, 1.917858, 4.514815], [1.373635, 1.890519, 7.545653], [1.579255, 10.073739, 1.461698], [1.520453, 10.008525, 4.514815], [1.525867, 10.042124, 7.537403], [1.563523, 10.095442, 10.586768], [4.35478, 1.089085, -0.063358], [4.363687, 1.10784, 3.006631], [4.359147, 1.108296, 6.019754], [4.361905, 1.106164, 9.065157], [-1.44373, 10.844187, 2.988063], [-1.46156, 10.830242, 6.019754], [-1.447699, 10.858143, 9.063877], [-0.03737, 4.784236, 1.497456], [-0.025392, 4.829126, 4.514815], [-0.024801, 4.851329, 7.545556], [2.862851, 6.924935, 1.50931], [2.881826, 6.976373, 4.514815], [2.880394, 6.965494, 7.527891], [2.884821, 7.025, 10.488154], [0.160041, 1.824202, 12.074362], [0.15338, 1.749455, 15.11336], [0.15385, 1.805393, 18.161529], [2.746957, 1.901776, 12.050164], [2.728299, 1.857822, 15.11336], [2.739276, 1.883141, 18.168948], [2.764086, 2.076595, -0.060059], [0.037445, 5.646055, 12.051809], [0.085904, 5.69569, 15.11336], [0.031266, 5.643241, 18.188881], [2.809642, 6.177406, 12.1297], [2.79803, 6.204079, 15.11336], [2.772067, 6.185498, 18.13566], [2.808016, 5.962397, -0.08796], [0.13471, 10.004276, 12.115163], [0.155635, 10.041948, 15.11336], [0.152792, 10.015869, 18.163749], [2.76914, 10.096016, 12.129995], [2.730554, 10.150314, 15.11336], [2.740862, 10.138979, 18.148639], [2.766562, 10.100106, -0.092404], [4.313159, 0.106371, 10.603186], [4.322891, 0.106582, 13.587868], [4.316944, 0.107835, 16.639624], [4.319934, 0.073157, 19.623527], [1.434842, 3.707082, 13.573338], [1.409403, 3.697843, 16.639624], [1.488088, 3.772834, 19.790107], [4.242501, 4.012768, 10.320487], [4.311086, 3.914727, 13.574481], [4.307347, 3.949836, 16.639624], [4.207116, 3.981997, 19.890463], [-1.418278, 7.951217, 13.575937], [-1.423413, 7.949934, 16.639624], [-1.474276, 7.907373, 19.69929], [1.360558, 8.075219, 10.442711], [1.45354, 8.189041, 13.575576], [1.474531, 8.201926, 16.639624], [1.458745, 8.145203, 19.704753], [-1.427816, 11.821127, 13.60006], [-1.433009, 11.791934, 16.639624], [-1.415396, 11.847435, 19.66464], [2.968903, 4.059503, 11.990721], [2.915668, 4.030594, 15.11336], [2.944484, 4.052614, 18.21762], [-0.068454, 7.811879, 12.014822], [-0.031733, 7.869175, 15.11336], [-0.04916, 7.825251, 18.187493], [-0.101887, 7.847071, 0.030888], [1.364083, 1.826977, 10.586771], [1.314818, 1.764966, 13.607345], [1.305074, 1.728429, 16.639624], [1.363866, 1.809664, 19.649774], [1.561134, 10.150351, 13.608122], [1.57886, 10.17134, 16.639624], [1.568577, 10.123163, 19.645766], [4.357714, 1.048863, 12.094573], [4.338338, 1.009316, 15.11336], [4.35153, 1.029554, 18.144631], [-1.444924, 10.895312, 12.097704], [-1.454404, 10.890453, 15.11336], [-1.447275, 10.886586, 18.162438], [-1.448249, 10.895479, -0.067142], [-0.002576, 4.793775, 10.487111], [0.008473, 4.760056, 13.589471], [0.005141, 4.781101, 16.639624], [-0.025419, 4.728955, 19.725135], [2.874711, 7.134774, 13.608336], [2.878793, 7.118669, 16.639624], [2.847149, 7.02838, 19.696497]]}}, "run_times": ["r²SCAN relaxation of a strained layer in the DFT code, 2 runs (20 atoms): 20 to 64 s each on 16 vCPUs (AMD EPYC).", "r²SCAN bands and permittivity of a strained layer in the DFT code, 2 runs (20 atoms): 238 to 416 s each on 16 vCPUs (AMD EPYC).", "r²SCAN, HSE06, dielectric-dependent hybrid and spin–orbit levels of a strained layer in the DFT code, 2 runs (20 atoms): 62 to 196 s each on 16 vCPUs (AMD EPYC, Intel Xeon).", "r²SCAN relaxation of the superlattice (140 atoms): 132 s on 16 vCPUs (Intel Xeon)."]}